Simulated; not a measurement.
{"formula": "LaRu2SiC", "space_group": "Cmcm", "property": "plasma frequency and Fermi velocity", "method": {"name": "r²SCAN", "program": "The DFT code and BoltzTraP2 26.3.1", "known_error": "In our tests on 28 metals, its plasma frequencies missed the measured ones by 13% in the median and were mostly too high, most of all in the magnets Fe and FeSn, at 1.7 and 2.6 times the measured."}, "notes": ["BoltzTraP2 interpolated the bands from 228 irreducible k-points. The sums over the Fermi surface are at 300 K, without spin–orbit coupling. The plasma frequency is Drude's, unscreened. All electrons are taken to have one mean free path λ, which isn't calculated. Correlations that make electrons heavier are left out."], "structure": {"cell": {"a": 4.01, "b": 11.13, "c": 7.195}, "sites": [["La", "4c", 0, 0.4472, 0.25], ["Ru", "8f", 0, 0.1644, 0.0589], ["Si", "4c", 0, 0.7271, 0.25], ["C", "4a", 0, 0, 0]], "relaxed_in": "r²SCAN", "starting_structure": "a calculated one from the Alexandria database"}, "values": {"plasma_frequency_eV": 3.3, "rms_fermi_velocity_1e5_m_per_s": 3.62, "resistivity_times_mean_free_path_1e-16_ohm_m2": 17.6, "lowest_plasma_frequency_eV": 2.6, "highest_plasma_frequency_eV": 3.96, "resistivity_times_mean_free_path_along_best_axis_1e-16_ohm_m2": 12.5, "resistivity_times_mean_free_path_along_worst_axis_1e-16_ohm_m2": 26.1}, "ground_state": {"method": "r²SCAN", "program": "dft", "energy_above_hull_meV_per_atom": 0, "magnetic_order": "none"}, "notes_on_the_results": {"notes": ["The plasma frequency is 3.96 eV along c, 3.18 along a and 2.60 along b, with a root mean square of 3.30. On their own k-mesh, these sums have 0.51 states per eV and atom at the Fermi level.", "The resistivity times λ is 12.5 × 10⁻¹⁶ Ω m² along c, 19.3 along a and 26.1 along b, with a harmonic mean of 17.6."]}, "run_times": {"this_property": ["r²SCAN single point with band energies, 3 runs (10 atoms, 300 k-points): from 10 s (bands at 102 k-points) to 18 s (bands at 320 k-points) on 16 vCPUs (AMD EPYC), summing to 41 s.", "BoltzTraP2, band interpolation and Boltzmann transport, 2 runs (10 atoms, 5 bands): 3 s (228 irreducible k-points) and 4 s (102 irreducible k-points) on 4 vCPUs (AMD EPYC).", "Together these used 11 vCPU-minutes."]}}